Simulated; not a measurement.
{"formula": "CaGeF6", "space_group": "R-3", "property": "relaxed structure and formation energy", "method": {"name": "r²SCAN", "program": "dft", "known_error": "On oxides and halides in our tests, it missed measured formation enthalpies by 0.07 eV per atom and volumes by 1% on average. Its competing phases and elements may have used any of our builds. Put on one zero, their energies agreed within 0.13 meV per atom in nine of ten, but about one magnetic run in fifty ended in another state."}, "notes": ["The hull is built from a list of measured and predicted phases of these elements, in the same method. Most of those were relaxed by a learned potential and then loosely by DFT, which in a few left the potential's cell as it was.", "The formation energy is relative to fcc Ca, diamond Ge and F₂ molecules.", "The gap of a halide in r²SCAN is typically 25 to 35% too narrow, by our tests."], "structure": {"cell": {"a": 5.293, "c": 14.172}, "sites": [["Ca", "3a", 0, 0, 0], ["Ge", "3b", 0, 0, 0.5], ["F", "18f", 0.0433, 0.4044, 0.2402]], "relaxed_in": "r²SCAN", "before_relaxation": {"source": "a calculated one, made by putting other elements into a structure from the Materials Project or the Crystallography Open Database and relaxing it with the learned potential PET-OMat", "space_group": "R-3", "cell": {"a": 5.564, "c": 14.208}, "sites": [["Ca", "3a", 0, 0, 0], ["Ge", "3b", 0, 0, 0.5], ["F", "18f", 0.04, 0.433, 0.2409]]}}, "values": {"formation_energy_eV_per_atom": -3.301, "energy_above_hull_meV_per_atom": 0, "cohesive_energy_eV_per_atom": 4.71, "band_gap_eV": 7.48, "gap_is_direct": false, "least_direct_gap_eV": 7.53, "density_g_per_cm3": 3.28, "volume_Å3_per_atom": 14.32, "magnetic_order": "none", "dimensions_of_bonding": 3, "is_polar": false, "nearest_neighbours_Å": {"Ge–F": 1.8, "Ca–F": 2.26}, "neighbours": {"Ca": "6 F at 2.26 Å [CaF₆ octahedron]", "Ge": "6 F at 1.80 Å [GeF₆ octahedron]", "F": "1 Ge at 1.80 Å and 1 Ca at 2.26 Å"}, "shortest_distances_of_other_pairs_Å": {"Ca–Ge": 3.86}, "lowest_mixture_of_other_formulas": [{"formula": "CaGe2F10", "space_group": "Pban", "share_of_atoms": 0.812, "formation_energy_eV_per_atom": -3.036, "structure_is_by_analogy": true}, {"formula": "CaF2", "space_group": "Fm-3m", "share_of_atoms": 0.188, "formation_energy_eV_per_atom": -4.245, "structure_is_from": "the Materials Project"}], "energy_above_that_mixture_meV_per_atom": -38}, "notes_on_the_results": {"notes": ["DFT reaches this structure both by itself and after a learned potential has taken the relaxation's first steps. No distortion of lower symmetry was looked for, except any that an order of spins or orbitals brings, so the crystal may be unstable against one.", "Through its 6 F, Ca shares corners with 6 Ge. Through its 6 F, Ge shares corners with 6 Ca.", "Another structure of this formula, one built by analogy with a form of CaSnF₆, in space group Fm-3m, lies 7 meV per atom above the crystal.", "The relaxed crystal is itself among the listed phases, one from OQMD.", "No moments survive from a start with parallel spins.", "The band gap is indirect, from the zone-boundary point k = (0.5, 0, 0.5) to Γ. The least direct gap lies at Γ. Here k is in the reciprocal axes of the conventional cell."]}, "run_times": {"relaxation_and_ground_state": ["r²SCAN single point, 3 runs (8 atoms): from 8 s (7×7×7 k-mesh) to 11 s (4×4×4 k-mesh, spin-polarised) on 4 vCPUs (AMD EPYC), summing to 30 s.", "r²SCAN relaxation, 2 runs (8 atoms): 12 s (98 k-points, 7 steps) and 13 s (4×4×4 k-mesh, 8 steps) on 4 vCPUs (AMD EPYC).", "r²SCAN single point with band energies, 2 runs (8 atoms, 98 k-points): 8 s (bands at 25 k-points) and 14 s (bands at 91 k-points) on 4 vCPUs (AMD EPYC).", "Together these used 5.1 vCPU-minutes."]}}